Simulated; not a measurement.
{"formula": "K2SnS3", "space_group": "P-1", "property": "spin–orbit splittings at the band edges", "method": {"name": "r²SCAN with spin–orbit coupling", "program": "dft", "known_error": "In our tests on 11 semiconductors with no atom heavier than tellurium, r²SCAN's split-off energies were typically 5% under the measured ones (in Carrier and Wei, arXiv:cond-mat/0403409), while its gaps are usually too narrow, and its spin splittings have had only one test against measurement (Sakano et al., arXiv:1205.3005)."}, "notes": ["The bands, and so the gap, were made self-consistent with spin–orbit coupling, with no atom moved.", "The crystal has an inversion, which with time reversal keeps every level twofold, so no band's spins are split.", "Coordinates of k are in the reciprocal axes of the conventional cell.", "The remaining notes are on the crystal's structure and ground state.", "The gap in r²SCAN+rVV10 is typically 20 to 30% too narrow, by our tests."], "values": {"r²SCAN_gap_without_the_coupling_eV": 2.78, "r²SCAN_gap_with_the_coupling_eV": 2.78, "valence_top_at": "near k = (0.02, 0.06, 0.21)", "conduction_bottom_at": "Γ", "valence_spin_splitting_meV": 0, "valence_spin_splitting_coefficient_α_eV_Å": 0, "conduction_spin_splitting_meV": 0, "conduction_spin_splitting_coefficient_α_eV_Å": 0}, "structure": {"cell": {"a": 6.647, "b": 7.378, "c": 8.154, "alpha": 75.6, "beta": 73.99, "gamma": 67.44}, "sites": [["K", "2i", 0.0909, 0.2087, 0.1239], ["K", "2i", 0.3611, 0.5329, 0.3073], ["Sn", "2i", 0.3501, 0.0658, 0.6941], ["S", "2i", 0.1471, 0.3993, 0.7179], ["S", "2i", 0.2751, 0.9433, 0.4671], ["S", "2i", 0.3667, 0.8156, 0.9368]], "relaxed_in": "r²SCAN+rVV10", "starting_structure": "a calculated one from the Materials Project"}, "ground_state": {"method": "r²SCAN+rVV10", "program": "dft", "energy_above_hull_meV_per_atom": 0, "magnetic_order": "none"}, "notes_on_the_results": {"notes": ["Without the coupling, neither edge is a threefold level that lies clear of the other bands, so no split-off energy is given."]}, "run_times": {"this_property": ["r²SCAN single point (12 atoms, 36 k-points): 15 s on 4 vCPUs (Intel Xeon).", "r²SCAN single point (12 atoms, 120 k-points): 6 s on 16 vCPUs (AMD EPYC).", "r²SCAN single point with band energies (12 atoms, 36 k-points, bands at 130 k-points): 5 s on 16 vCPUs (AMD EPYC).", "r²SCAN single point with band energies, 2 runs (12 atoms, 36 k-points): 21 s (bands at 15 k-points) and 32 s (bands at 22 k-points) on 4 vCPUs (Intel Xeon).", "r²SCAN+SOC single point with band energies (12 atoms, 36 k-points, with a search for the band edges over many further k-points): 10 s on 16 vCPUs (AMD EPYC).", "Together these used 10 vCPU-minutes."]}}